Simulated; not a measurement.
{"formula": "Tb3Co4Ge13", "space_group": "Pm-3n", "property": "relaxed structure and formation energy", "method": {"name": "r²SCAN", "program": "our DFT code", "known_error": "On compounds of trivalent lanthanides with 4f in the core in our tests, it missed measured volumes by 1.5% and five formation enthalpies by 0.1 eV per atom on average. Its competing phases and elements may have used any of our builds. Put on one zero, their energies agreed within 0.13 meV per atom in nine of ten, but about one magnetic run in fifty ended in another state."}, "notes": ["A learned potential took the relaxation's first steps, and DFT finished it. No distortion of lower symmetry was looked for, except any that an order of spins or orbitals brings, so the crystal may be unstable against one.", "The hull is built from a list of measured and predicted phases of these elements, in the same method. Most of those were relaxed by a learned potential and then loosely by DFT, which in a few left the potential's cell as it was.", "The states at the Fermi level are averaged over about 0.1 eV.", "A label such as Ge1 counts that element's sites, in the structure's order.", "The formation energy is relative to hcp Tb (taken without spin, though weak 5d moments would lower that metal by about 20 meV per atom in r²SCAN with 4f frozen), ferromagnetic fcc Co (lower in r²SCAN than its usual form) and diamond Ge.", "Our list of phases has no other structure of this formula, so none was compared.", "Tb is calculated as trivalent, with its 4f electrons held in the core, so their moment and levels are left out. Its PAW file is pslibrary's, regenerated with an added f projector that was set by agreement with VASP.", "Holding 4f in the core leaves false steps in formation energy from one lanthanide to the next. The energy above the hull mostly cancels these steps. r²SCAN puts the magnetic metals Cr, Fe and Co too low in energy beside many of their compounds, so one that has been made can seem unstable, most of all where that element is among its competing phases. In our tests, the formation energies of CoSb, Co₂P, Zr₂Co, HfCo₂, FeGe, FeSi and Cr₃Si lay about 0.1 to 0.2 eV per atom above measured ones, but those of Pt's alloys with Cr or Fe (CrPt₃, FePt, FePt₃ and Fe₃Pt) lay about as far below. A frozen 4f shell overstates the lanthanides' contraction."], "structure": {"cell": {"a": 8.73}, "sites": [["Tb", "6c", 0.25, 0, 0.5], ["Co", "8e", 0.25, 0.25, 0.25], ["Ge", "2a", 0, 0, 0], ["Ge", "24k", 0, 0.1532, 0.3027]], "relaxed_in": "r²SCAN", "before_relaxation": {"source": "a calculated one from the Materials Project", "space_group": "Pm-3n", "cell": {"a": 8.782}, "sites": [["Tb", "6c", 0.25, 0, 0.5], ["Co", "8e", 0.25, 0.25, 0.25], ["Ge", "2a", 0, 0, 0], ["Ge", "24k", 0, 0.1533, 0.3045]]}}, "values": {"formation_energy_eV_per_atom": -0.328, "energy_above_hull_meV_per_atom": 73, "band_gap_eV": 0.0, "states_at_fermi_level_per_eV_per_atom": 0.29, "unenhanced_sommerfeld_coefficient_mJ_per_K2_per_mol_of_atoms": 0.68, "density_g_per_cm3": 8.27, "volume_Å3_per_atom": 16.64, "magnetic_order_without_4f_moments": "none", "dimensions_of_bonding": 3, "is_polar": false, "nearest_neighbours_Å": {"Co–Ge": 2.39, "Ge–Ge": 2.68, "Tb–Ge": 3.06}, "neighbours": {"Tb": "12 Ge (4 at 3.06 and 8 at 3.09 Å) and 4 Co at 3.09 Å", "Co": "6 Ge at 2.39 Å and 3 Tb at 3.09 Å", "Ge1": "12 Ge at 2.96 Å [icosahedron]", "Ge2": "2 Co at 2.39 Å (132° apart), 4 Ge (1 at 2.68 and 3 at 2.96 Å) and 3 Tb (1 at 3.06 and 2 at 3.09 Å)"}, "lowest_mixture_of_other_formulas": [{"formula": "Tb2Co3Ge5", "space_group": "Ibam", "share_of_atoms": 0.5, "formation_energy_eV_per_atom": -0.546, "structure_is_from": "the Materials Project"}, {"formula": "TbCoGe3", "space_group": "Cmmm", "share_of_atoms": 0.25, "formation_energy_eV_per_atom": -0.515, "structure_is_by_analogy": true}, {"formula": "Ge", "share_of_atoms": 0.25}], "energy_above_that_mixture_meV_per_atom": 73}, "notes_on_the_results": {"notes": ["The relaxed crystal is itself among the listed phases, one from the Materials Project, and the Materials Project or the COD lists a sample in its space group.", "No lower state came from starting with parallel spins."]}, "run_times": {"relaxation_and_ground_state": ["The learned potential PET-OMat, first guess at the structure, which DFT may not use (40 atoms): 11 s on 4 vCPUs (AMD EPYC).", "Our DFT code, r²SCAN single point, 2 runs (40 atoms): 41 s (54 k-points, light settings) and 63 s (3×3×3 k-mesh, spin-polarised) on 4 vCPUs (Intel Xeon).", "Our DFT code, r²SCAN single point, 2 runs (40 atoms, 54 k-points, spin-polarised, light settings): 24 to 31 s each on 16 vCPUs (Intel Xeon).", "Our DFT code, r²SCAN relaxation, 2 runs (40 atoms): 28 s (128 k-points, 3 steps) and 31 s (54 k-points, 5 steps) on 16 vCPUs (Intel Xeon).", "Our DFT code, r²SCAN single point with band energies (40 atoms, 5×5×5 k-mesh, bands at 36 k-points): 35 s on 16 vCPUs (Intel Xeon).", "Together these used 47 vCPU-minutes."]}}